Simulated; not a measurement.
{"formula": "K2ReCl6", "space_group": "Fm-3m", "property": "phonon spectrum", "method": {"name": "harmonic phonons by finite displacements in r²SCAN+rVV10", "program": "Our DFT code for the forces and phonopy 4.13 for the interpolation, with our own scripts for the force constants and sums", "known_error": "In our tests of r²SCAN, 11 of 136 crystals with a measured structure had an imaginary mode, and in 7 crystals whose lowest mode was at 20i to 73i cm⁻¹, VASP's lay within 9 cm⁻¹ of it."}, "notes": ["The force constants are from frozen waves at 4 distinct wavevectors, on a superlattice that is at least 13 Å across.", "Its magnetic state has less symmetry than its space group, as has any distortion that comes with it, which can split modes, and where it makes two kinds of one named point, the softer is listed.", "The LO–TO splitting is from Born charges and ε∞ found by perturbation theory in our DFT code with PBEsol+U, on the crystal as relaxed in PBEsol+U, with a U of 2.5 eV on Re, so the longitudinal modes and the highest frequency are less sure than the rest.", "The zone's boundary is listed only where a wave doubles the cell.", "The dispersion's lines are in the reciprocal axes of the conventional cell, and run from Γ up to the wave that doubles the primitive cell. A point with * is interpolated, which is least sure for the lowest branches, and can make a real mode imaginary. At ζ = 0 the longitudinal modes have their shift for that direction. The moments make some equivalent directions unlike. Each line is only one of those, and its indices don't say which.", "A negative frequency is an imaginary one.", "The values leave out spin–orbit coupling.", "The remaining notes are on the crystal's structure and ground state.", "Without a U, the gap in r²SCAN+rVV10 of a compound with moments on an open d shell can be several times too narrow.", "The magnetic orders were compared without spin–orbit coupling, which is strong on Re, and can change which is lowest.", "r²SCAN+rVV10 can choose the wrong magnetic order, or give one to a crystal that really has none."], "caution": "Some of these results are doubtful; see the notes after them.", "values": {"has_imaginary_modes": true, "most_imaginary_frequency_cm-1": -26, "most_imaginary_at": "Γ", "highest_frequency_cm-1": 359, "optical_frequencies_at_gamma_cm-1": [-26, -24, -24, 73, 73, 73, 76, 76, 76, 125, 125, 126, 168, 168, 169, 174, 174, 174, 298, 298, 317, 317, 317, 359], "frequencies_at_zone_boundary_cm-1": {"X": [-25, 46, 46, 62, 62, 66, 68, 82, 82, 85, 85, 108, 128, 128, 128, 157, 157, 165, 165, 168, 176, 299, 317, 317, 317, 321, 350], "L": [30, 30, 50, 50, 51, 67, 76, 76, 77, 77, 77, 95, 114, 132, 133, 163, 164, 165, 165, 169, 178, 304, 304, 307, 307, 347, 352]}, "dispersion_cm-1": {"(ζ, 0, 0)": {"ζ = 0": [-26, -24, -24, 0, 0, 0, 73, 73, 76, 76, 76, 98, 125, 125, 126, 168, 169, 174, 174, 174, 177, 298, 298, 317, 317, 339, 359], "ζ = 1/2*": [-23, 31, 32, 47, 48, 48, 71, 71, 72, 80, 80, 101, 126, 126, 127, 164, 165, 170, 170, 173, 175, 299, 304, 317, 317, 333, 356], "ζ = 1": [-22, 46, 47, 62, 62, 66, 68, 82, 82, 85, 85, 108, 127, 128, 129, 156, 157, 166, 166, 167, 176, 300, 317, 317, 318, 321, 350]}, "(ζ, ζ, 0)": {"ζ = 0": [-26, -24, -24, 0, 0, 0, 73, 73, 76, 76, 76, 98, 125, 125, 126, 168, 169, 174, 174, 174, 177, 298, 298, 317, 317, 339, 359], "ζ = 1/2*": [31, 43, 48, 48, 51, 59, 70, 72, 79, 82, 83, 95, 120, 128, 134, 161, 162, 166, 167, 173, 176, 302, 304, 307, 317, 340, 353], "ζ = 1": [-25, 46, 46, 62, 62, 66, 68, 82, 82, 85, 85, 108, 128, 128, 128, 157, 157, 165, 165, 168, 176, 299, 317, 317, 317, 321, 350]}, "(ζ, ζ, ζ)": {"ζ = 0": [-26, -24, -24, 0, 0, 0, 73, 73, 76, 76, 76, 98, 125, 125, 126, 168, 169, 174, 174, 174, 177, 298, 298, 317, 317, 339, 359], "ζ = 1/4*": [21, 21, 29, 30, 31, 48, 74, 74, 76, 77, 77, 97, 120, 129, 129, 165, 165, 171, 171, 172, 178, 300, 300, 313, 313, 342, 357], "ζ = 1/2": [30, 30, 50, 50, 51, 67, 76, 76, 77, 77, 77, 95, 114, 132, 133, 163, 164, 165, 165, 169, 178, 304, 304, 307, 307, 347, 352]}}, "density_of_states": {"bin_width_cm-1": 20, "percent_of_modes": [1, 6, 11, 16, 8, 2, 10, 2, 20, 0, 0, 0, 0, 0, 2, 13, 3, 5], "percent_imaginary": 0.8}, "mean_frequency_cm-1": null, "zero_point_energy_meV_per_atom": null, "vibrational_entropy_J_per_K_mol_atoms": null, "isochoric_heat_capacity_J_per_K_mol_atoms": null}, "measured": ["The measured highest zone-centre phonon that isn't an LO mode is 359 cm⁻¹, by vibrational spectroscopy (Parker et al., Inorganic Chemistry, 2022).", "A measured frequency includes anharmonicity, which a harmonic one leaves out, and a mode that the measurement doesn't see can lie higher.", "Measured: highest zone-centre phonon 354.9 cm⁻¹ (cubic antifluorite (K2PtCl6 type), single crystal, 293 K, polarized Raman scattering).", "Measured: highest zone-centre phonon 359 cm⁻¹ (cubic, powder, Raman and INS)."], "structure": {"cell": {"a": 9.73}, "sites": [["K", "8c", 0.25, 0.25, 0.25], ["Re", "4a", 0, 0, 0], ["Cl", "24e", 0.2424, 0, 0]], "relaxed_in": "r²SCAN+rVV10", "starting_structure": "a measured one from the Crystallography Open Database"}, "ground_state": {"method": "r²SCAN+rVV10", "program": "our DFT code", "energy_above_hull_meV_per_atom": 0, "magnetic_order": "antiferromagnetic"}, "notes_on_the_results": {"notes": ["There are imaginary modes at 3 of the 4 wavevectors that were calculated. The lowest calculated mode is 26i cm⁻¹ at Γ. It has 100% of its kinetic energy on Cl. Cl moves furthest. So the crystal would distort at 0 K, unless zero-point motion prevents it. Heat can make such a structure stable, which harmonic phonons can't show.", "The optical frequencies at Γ are without the shift of the longitudinal modes, which takes none above the highest.", "The sums over the modes don't count as values, since they need every mode to be real. With every imaginary mode, which is 0.8% of all, taken as a real one of the same size, the sums over the zone give a mean frequency of 150 cm⁻¹, a zero-point energy of 28.0 meV per atom, and at 298 K an entropy of 40.0 and a heat capacity of 23.5 J/(K·mol of atoms). The lowest gap in the spectrum runs from 108 to 114 cm⁻¹.", "The forces are those of its calculated antiferromagnetic order at 0 K."]}, "run_times": {"this_property": ["Our DFT code, r²SCAN+rVV10 single point, 26 runs (spin-polarised): from 13 s (18 atoms, 64 k-points) to 36 s (36 atoms, 32 k-points) on 16 vCPUs (AMD EPYC), summing to 11 min.", "Our DFT code, PBEsol+U single point, 2 runs (18 atoms, spin-polarised): 17 s (36 k-points) and 27 s (96 k-points) on 4 vCPUs (AMD EPYC).", "Our DFT code, PBEsol+U relaxation (18 atoms, 36 k-points, spin-polarised, 5 steps): 9 s on 16 vCPUs (AMD EPYC).", "Our DFT code, PBEsol+U single point with band energies, 2 runs (18 atoms, 96 k-points, spin-polarised): 15 s (bands at 23 k-points) and 18 s (bands at 34 k-points) on 16 vCPUs (AMD EPYC).", "Our DFT code, PBEsol+U DFPT permittivity and Born charges with their ground state (18 atoms, 36 k-points, further k-points of its own for the field's response, spin-polarised): 27 s on 16 vCPUs (AMD EPYC).", "phonopy, phonon spectrum and thermal properties from given force constants (9 atoms): 3 s on 4 vCPUs (Intel Xeon).", "phonopy, phonon density of states from given force constants (9 atoms): 2 s on 4 vCPUs (Intel Xeon).", "phonopy, phonon dispersion from given force constants (9 atoms): 2 s on 4 vCPUs (Intel Xeon).", "Together these used 3.3 vCPU-hours."]}}